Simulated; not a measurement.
{"formula": "La4Cu3MoO12", "space_group": "P2_1/m", "property": "a calculation that gave no result", "of": {"calculation": "magnetocrystalline anisotropy", "settings": {"functional": "r2SCAN", "self-consistent": false}}, "method": {"name": "magnetocrystalline anisotropy, for the crystal as relaxed in r²SCAN+U (U = 3 eV on Cu and 2.7 eV on Mo)", "program": "dft"}, "notes": ["The remaining notes are on the crystal's structure and ground state.", "A non-collinear magnetic order, of which none was calculated, may be lower.", "In our tests on ten oxides and oxychlorides of divalent Cu, the gap in r²SCAN with a U missed measured ones by 0.4 eV on average, and was from 1.0 too narrow to 0.4 too wide.", "r²SCAN+U can choose the wrong magnetic order, or give one to a crystal that really has none."], "caution": "The crystal's structure or ground state is in some doubt; see the notes after the results.", "structure": {"cell": {"a": 6.884, "b": 10.947, "c": 7.93, "beta": 90.06}, "sites": [["La", "4f", 0.2386, 0.0005, 0.1303], ["La", "4f", 0.2501, 0.0009, 0.6201], ["Cu", "2e", 0.4589, 0.25, 0.3693], ["Cu", "2e", 0.8884, 0.25, 0.1589], ["Cu", "2e", 0.8913, 0.25, 0.5902], ["Mo", "2e", 0.419, 0.25, 0.8769], ["O", "2e", 0.287, 0.25, 0.0757], ["O", "2e", 0.2876, 0.25, 0.6786], ["O", "2e", 0.684, 0.25, 0.8747], ["O", "2e", 0.7454, 0.25, 0.3752], ["O", "4f", 0.0832, 0.5843, 0.8731], ["O", "4f", 0.0828, 0.585, 0.377], ["O", "4f", 0.4142, 0.0846, 0.3736], ["O", "4f", 0.4187, 0.0761, 0.8771]], "relaxed_in": "r²SCAN+U (U = 3 eV on Cu and 2.7 eV on Mo)", "starting_structure": "a measured one from the Crystallography Open Database"}, "ground_state": {"method": "r²SCAN+U", "program": "dft", "energy_above_hull_meV_per_atom": 16, "magnetic_order": "antiferromagnetic", "kind_of_order_is_decided_in_this_method": false}, "notes_on_the_results": {"notes": ["The anisotropy is not settled, since second variation couldn't be solved, and self-consistent runs alone aren't made for an order of so low a symmetry. The finest k-mesh has 36 points, with a smearing of 0.05 eV.", "The remaining notes are on the crystal's structure and ground state.", "The crystal's relaxation began in space group Pm with 40 atoms in the primitive cell, and ended within 0.03 Å of the higher symmetry of space group P2_1/m.", "The magnetic order is undecided, since the lowest states are too close to rank with confidence."]}, "run_times": {"this_calculation": ["r²SCAN single point with force-theorem magnetic anisotropy, stopped by an error (40 atoms, 24 k-points, spin-polarised): 4.1 min on 16 vCPUs (AMD EPYC).", "r²SCAN single point, 2 runs (40 atoms, spin-polarised): 98 s (24 k-points) and 1.7 min (36 k-points) on 16 vCPUs (AMD EPYC).", "pymatgen, Ewald sums of magnetic dipoles: 1 s on 4 vCPUs (AMD EPYC).", "Together these used 2.0 vCPU-hours."]}}